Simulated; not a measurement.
{"material": "PtGa₂ on Si(110)", "family": "metallic compounds on silicon and germanium", "design": {"semiconductor": "Si", "face": "(110)", "contact": "PtGa2"}, "name": "PtGa₂ on Si(110)", "semiconductor": "Si", "semiconductor_face": "(110)", "contact": "PtGa2", "contact_structure": "fluorite type", "contact_space_group": "Fm-3m", "spin": "none, so any magnetic order is left out", "terminating_element": null, "segregated_element": null, "method": "Periodic cells of alternating semiconductor and contact, each with two interfaces and its own orientation of the contact, which takes the strain. The learned potential PET-MAD chose each cell's endings and arrangement. Our DFT code then relaxed all but the semiconductor's middle in r²SCAN (PAW, 480 eV). A barrier joins r²SCAN's Fermi level to the bulk's HSE06 band edges through the electrostatic potential in that middle, with spin–orbit coupling in the valence edge. It and the interface energy are means of the cell's two interfaces. The interface energy is against the bulk semiconductor and the strained contact, whose strain energy is the learned potential's, at the chemical potentials given, which are in the middle of any range that is left free, and against the pure element for any added atoms. That with no reservoir has each cell at the potentials that favour it least, of those that the two crystals allow. A relaxation has settled once its forces are under 0.12 eV/Å and the next step promises under 0.03 eV, or once they are under 0.35 eV/Å and two steps have gained under 0.03 eV.", "check_against_measurements": {"summary": "This method failed its comparison with measurements on such contacts. Against published barriers of 12 compound contacts on Si and Ge, half of them sputtered nitrides and most with one reading, it was 0.30 eV off (root mean square). The difference between two contacts was 0.36 eV off, which is worse than the 0.26 eV of predicting none, and had the right sign in only 7 of 18 pairs that differ by 0.2 eV or more. Three of the nitrides, including the worst miss, had an amorphous layer at the interface, which the calculation lacks, but it fails without them too. SiGe and interface energies are unchecked. So these values are this method's, and aren't known to be a real contact's.", "properties": {}}, "notes": ["every interface is clean and at 0 K; the search lets the outer 3 to 4 Å of each crystal mix, which for a reactive metal can take up most or all of the contact, as that may be only 11 Å thick", "the search is short and can miss the lowest arrangement, and the barriers have no image lowering or band bending", "the k-mesh is shifted to leave out the zone's centre, so states at a band's very edge aren't sampled; a negative barrier means that the Fermi level lies in the band, and its size is rough", "VASP supplied the band edges' small steps from the k-mesh to the true extrema, and the spin–orbit shift"], "electron_barrier_eV": 0.66, "hole_barrier_eV": 0.46, "hse06_band_gap_eV": 1.12, "interface_energy_J_per_m2": 0.8, "interface_energy_with_no_reservoir_J_per_m2": 1.15, "values_are": "means over the cells", "cells_without_a_result": 0, "barrier_standard_error_eV": 0.08, "barrier_standard_error_is": "from the 0.14 eV by which such a contact's cells usually scatter", "chemical_potentials_against_the_elements_eV": {"Si": 0.0, "Pt": -0.95, "Ga": -0.47}, "cells": [{"contact_face": "(100)", "contact_strains_percent": [2.5, -3.4], "area_angstrom2": 104.6, "formula": "Ga48Pt31Si130", "electron_barrier_eV": 0.62, "hole_barrier_eV": 0.5, "interface_energy_J_per_m2": 0.73, "rough_electron_barriers_at_the_semiconductors_upper_and_lower_faces_from_the_field_in_its_middle_eV": [0.47, 0.77], "k_mesh": [4, 2, 1], "largest_force_eV_per_angstrom": 0.024, "relaxation_settled": true, "thickest_mixed_layer_angstrom": 0.9, "contact_atoms": 79, "contact_atoms_over_3.6_angstrom_from_the_semiconductors": 41, "structure_from_the_learned_potential": {"lattice_angstrom": [[-7.693, 5.44, 0.0], [-3.846, -10.879, 0.0], [1.844, -7.486, 37.693]], "species": ["Pt", "Pt", "Pt", "Pt", "Pt", "Pt", "Ga", "Ga", "Ga", "Ga", "Ga", "Ga", "Ga", "Ga", "Ga", "Ga", "Ga", "Pt", "Si", "Ga", "Pt", "Pt", "Pt", "Pt", "Pt", "Si", "Si", "Si", "Si", "Si", "Si", "Si", "Si", "Si", "Si", "Si", "Si", "Si", "Si", "Si", "Si", "Si", "Si", "Si", "Si", "Si", "Si", "Si", "Si", "Si", "Si", "Si", "Si", "Si", "Si", "Si", "Si", "Si", "Si", "Si", "Si", "Si", "Si", "Si", "Si", "Si", "Si", "Si", "Si", "Si", "Si", "Si", "Si", "Si", "Si", "Si", "Si", "Si", "Si", "Si", "Si", "Si", "Si", "Si", "Si", "Si", "Si", "Si", "Si", "Si", "Si", "Si", "Si", "Si", "Si", "Si", "Si", "Si", "Si", "Si", "Si", "Si", "Si", "Si", "Si", "Si", "Si", "Si", "Si", "Si", "Si", "Si", "Si", "Si", "Si", "Si", "Si", "Si", "Si", "Si", "Si", "Si", "Si", "Si", "Si", "Si", "Si", "Si", "Si", "Si", "Si", "Si", "Si", "Si", "Si", "Si", "Si", "Si", "Si", "Si", "Si", "Si", "Si", "Si", "Pt", "Si", "Si", "Si", "Si", "Si", "Si", "Si", "Si", "Si", "Si", "Pt", "Pt", "Pt", "Pt", "Pt", "Pt", "Ga", "Ga", "Ga", "Ga", "Ga", "Ga", "Ga", "Ga", "Ga", "Ga", "Ga", "Ga", "Pt", "Pt", "Pt", "Pt", "Pt", "Pt", "Ga", "Ga", "Ga", "Ga", "Ga", "Ga", "Ga", "Ga", "Ga", "Ga", "Ga", "Ga", "Pt", "Pt", "Pt", "Pt", "Pt", "Pt", "Ga", "Ga", "Ga", "Ga", "Ga", "Ga", "Ga", "Ga", "Ga", "Ga", "Ga", "Ga"], "cartesian_positions_angstrom": [[-6.701, -1.996, -15.919], [-8.447, -7.444, -15.921], [-4.799, -5.658, -15.847], [-8.55, 1.569, -15.951], [-2.737, -0.186, -15.641], [-10.607, -3.87, -15.53], [-4.834, -1.126, -14.455], [-8.516, -2.878, -14.405], [-2.048, -2.271, -14.408], [-3.841, -7.279, -14.288], [-6.664, 2.53, -14.463], [-3.916, 1.716, -14.311], [-5.766, -3.877, -14.349], [-9.298, -5.73, -14.306], [-7.668, -0.152, -14.336], [-2.806, -4.797, -14.312], [-6.556, -6.642, -14.171], [-7.888, 4.76, -13.878], [-3.684, -9.4, -13.018], [-2.278, 0.39, -12.916], [-5.747, 0.673, -12.892], [-7.644, -4.682, -12.79], [-3.916, -2.97, -12.825], [-9.452, -1.112, -12.738], [-5.607, -8.133, -12.043], [-9.449, -3.363, -11.792], [-4.028, -0.804, -11.737], [-7.23, -0.938, -11.738], [-6.105, -3.059, -11.721], [-7.723, 3.923, -11.666], [-7.609, -6.808, -11.558], [-3.767, -6.79, -11.523], [-5.715, 2.646, -11.523], [-2.046, -2.704, -11.428], [-5.752, -9.364, -9.888], [-0.061, -0.019, -9.736], [-9.612, -4.179, -9.603], [-5.806, -4.115, -9.629], [-7.623, 0.052, -9.624], [-3.827, 0.102, -9.59], [-3.846, -5.435, -9.594], [-7.684, -5.536, -9.562], [-1.922, -4.104, -9.57], [-5.741, 1.459, -9.501], [-5.755, -8.193, -7.777], [-7.715, 4.123, -7.733], [-9.616, -2.732, -7.729], [-3.822, -1.337, -7.717], [-5.75, -2.706, -7.729], [-7.688, -1.366, -7.732], [-1.914, -2.713, -7.672], [-3.851, -6.819, -7.695], [-7.661, -6.829, -7.625], [-5.78, 2.787, -7.603], [-5.752, -4.058, -5.785], [-5.783, 1.353, -5.751], [-1.922, -4.085, -5.762], [-5.764, -9.51, -5.803], [-9.609, -4.075, -5.782], [-3.844, 0.005, -5.775], [-7.671, -5.424, -5.753], [-0.003, 0.009, -5.781], [-3.846, -5.445, -5.773], [-7.7, -0.016, -5.783], [-3.846, -1.36, -3.846], [-7.693, -6.8, -3.846], [-7.693, 4.08, -3.846], [-3.846, -6.8, -3.846], [-7.693, -1.36, -3.846], [-5.77, -8.159, -3.846], [-5.77, -2.72, -3.846], [-9.616, -2.72, -3.846], [-1.923, -2.72, -3.846], [-5.77, 2.72, -3.846], [-5.77, -9.519, -1.923], [-5.77, -4.08, -1.923], [-9.616, -4.08, -1.923], [-1.923, -4.08, -1.923], [-5.77, 1.36, -1.923], [-3.846, -5.44, -1.923], [-3.846, 0.0, -1.923], [-7.693, 0.0, -1.923], [0.0, 0.0, -1.923], [-7.693, -5.44, -1.923], [-3.846, -6.8, 0.0], [-3.846, -1.36, 0.0], [-7.693, -1.36, 0.0], [-7.693, 4.08, 0.0], [-7.693, -6.8, 0.0], [-1.923, -2.72, 0.0], [-5.77, -8.159, 0.0], [-5.77, 2.72, 0.0], [-9.616, -2.72, 0.0], [-5.77, -2.72, 0.0], [-1.923, -4.08, 1.923], [-5.77, -9.519, 1.923], [-5.77, 1.36, 1.923], [-9.616, -4.08, 1.923], [-5.77, -4.08, 1.923], [0.0, 0.0, 1.923], [-3.846, -5.44, 1.923], [-7.693, -5.44, 1.923], [-7.693, 0.0, 1.923], [-3.846, 0.0, 1.923], [-7.693, 4.08, 3.846], [-3.846, -6.8, 3.846], [-7.693, -6.8, 3.846], [-7.693, -1.36, 3.846], [-3.846, -1.36, 3.846], [-9.616, -2.72, 3.846], [-1.923, -2.72, 3.846], [-5.77, -2.72, 3.846], [-5.77, 2.72, 3.846], [-5.77, -8.159, 3.846], [-9.632, -4.093, 5.768], [-1.932, -4.064, 5.776], [-5.771, -4.097, 5.778], [-5.765, 1.37, 5.782], [-5.767, -9.518, 5.788], [-7.7, 0.033, 5.731], [-0.005, -0.019, 5.791], [-3.841, 0.006, 5.765], [-7.704, -5.457, 5.787], [-3.85, -5.444, 5.767], [-7.726, -1.366, 7.589], [-3.807, -1.368, 7.677], [-3.88, -6.8, 7.695], [-5.789, -2.65, 7.644], [-9.638, -2.702, 7.663], [-7.712, -6.817, 7.727], [-7.671, 4.078, 7.742], [-1.89, -2.734, 7.731], [-5.789, -8.179, 7.736], [-5.778, 2.68, 7.749], [-3.959, -5.24, 9.438], [-1.865, -4.194, 9.594], [-7.745, -5.39, 9.605], [-7.697, -0.204, 9.592], [-3.86, -0.048, 9.641], [-5.845, 1.256, 9.657], [-11.438, -5.454, 9.688], [-9.638, -3.942, 9.658], [-1.836, 1.332, 9.71], [-5.843, -3.73, 9.712], [-5.743, -5.701, 11.112], [-3.764, -1.743, 11.387], [-5.709, -8.022, 11.596], [-7.66, -1.501, 11.606], [-9.687, -2.801, 11.746], [-8.018, -6.363, 11.794], [-6.152, 2.248, 11.784], [-7.268, 4.387, 11.806], [-1.743, -3.504, 11.824], [-2.968, 0.511, 11.901], [-3.809, -4.628, 12.186], [-5.689, -2.936, 12.071], [-3.857, -6.99, 12.776], [-1.801, -1.313, 12.842], [-3.935, 2.387, 12.876], [-7.675, 0.599, 12.881], [-9.569, -4.94, 12.951], [-7.376, -4.014, 13.854], [-9.516, -0.524, 14.239], [-6.559, -1.381, 14.142], [-3.808, -2.308, 14.29], [-7.664, 5.065, 14.455], [-5.772, 1.386, 14.421], [-5.816, -7.672, 14.44], [-10.611, -3.168, 14.468], [-4.692, -5.098, 14.521], [-8.601, 2.341, 14.536], [-2.852, 0.488, 14.548], [-8.676, -6.738, 14.579], [-8.453, -2.429, 15.671], [-6.734, -5.666, 15.824], [-2.816, -4.119, 15.881], [-4.809, -0.526, 15.823], [-4.821, -9.439, 15.985], [-6.718, 3.205, 16.01], [-4.76, -4.943, 17.393], [-10.439, -3.17, 17.246], [-8.582, -6.728, 17.374], [-2.937, 0.474, 17.35], [-8.674, 2.277, 17.422], [-6.696, -1.408, 17.27], [-7.734, 5.026, 17.485], [-5.72, 1.311, 17.399], [-3.826, -2.291, 17.418], [-9.47, -0.544, 17.271], [-7.675, -4.033, 17.498], [-5.824, -7.574, 17.4], [-3.866, 2.29, 18.904], [-2.003, -1.302, 18.929], [-7.633, 0.372, 18.844], [-5.755, -3.124, 18.933], [-3.727, -6.824, 18.782], [-9.618, -4.938, 18.898], [-5.702, -7.684, 20.208], [-7.694, 5.004, 20.321], [-5.762, 1.309, 20.374], [-3.908, -2.184, 20.437], [-9.528, -0.522, 20.319], [-7.704, -4.004, 20.35], [-8.596, 2.265, 20.299], [-6.704, -1.361, 20.565], [-4.703, -5.0, 20.352], [-10.506, -3.123, 20.446], [-8.719, -6.791, 20.431], [-3.049, 0.451, 20.489]]}, "structure_relaxed_in_r2scan": {"lattice_angstrom": [[-7.693, 5.44, 0.0], [-3.846, -10.879, 0.0], [1.825, -7.445, 37.614]], "species": ["Pt", "Pt", "Pt", "Pt", "Pt", "Pt", "Ga", "Ga", "Ga", "Ga", "Ga", "Ga", "Ga", "Ga", "Ga", "Ga", "Ga", "Pt", "Si", "Ga", "Pt", "Pt", "Pt", "Pt", "Pt", "Si", "Si", "Si", "Si", "Si", "Si", "Si", "Si", "Si", "Si", "Si", "Si", "Si", "Si", "Si", "Si", "Si", "Si", "Si", "Si", "Si", "Si", "Si", "Si", "Si", "Si", "Si", "Si", "Si", "Si", "Si", "Si", "Si", "Si", "Si", "Si", "Si", "Si", "Si", "Si", "Si", "Si", "Si", "Si", "Si", "Si", "Si", "Si", "Si", "Si", "Si", "Si", "Si", "Si", "Si", "Si", "Si", "Si", "Si", "Si", "Si", "Si", "Si", "Si", "Si", "Si", "Si", "Si", "Si", "Si", "Si", "Si", "Si", "Si", "Si", "Si", "Si", "Si", "Si", "Si", "Si", "Si", "Si", "Si", "Si", "Si", "Si", "Si", "Si", "Si", "Si", "Si", "Si", "Si", "Si", "Si", "Si", "Si", "Si", "Si", "Si", "Si", "Si", "Si", "Si", "Si", "Si", "Si", "Si", "Si", "Si", "Si", "Si", "Si", "Si", "Si", "Si", "Si", "Si", "Pt", "Si", "Si", "Si", "Si", "Si", "Si", "Si", "Si", "Si", "Si", "Pt", "Pt", "Pt", "Pt", "Pt", "Pt", "Ga", "Ga", "Ga", "Ga", "Ga", "Ga", "Ga", "Ga", "Ga", "Ga", "Ga", "Ga", "Pt", "Pt", "Pt", "Pt", "Pt", "Pt", "Ga", "Ga", "Ga", "Ga", "Ga", "Ga", "Ga", "Ga", "Ga", "Ga", "Ga", "Ga", "Pt", "Pt", "Pt", "Pt", "Pt", "Pt", "Ga", "Ga", "Ga", "Ga", "Ga", "Ga", "Ga", "Ga", "Ga", "Ga", "Ga", "Ga"], "cartesian_positions_angstrom": [[-6.718, -2.034, -15.92], [-8.418, -7.479, -15.938], [-4.707, -5.664, -15.876], [-8.519, 1.668, -15.831], [-2.764, -0.261, -15.664], [-10.626, -3.897, -15.484], [-4.835, -1.178, -14.458], [-8.528, -2.888, -14.405], [-2.104, -2.276, -14.295], [-3.939, -7.337, -14.224], [-6.571, 2.488, -14.38], [-3.793, 1.73, -14.281], [-5.712, -3.905, -14.356], [-9.292, -5.783, -14.332], [-7.682, -0.169, -14.281], [-2.8, -4.82, -14.235], [-6.552, -6.637, -14.185], [-7.861, 4.672, -13.871], [-3.673, -9.487, -12.995], [-2.252, 0.349, -12.903], [-5.692, 0.624, -12.902], [-7.598, -4.725, -12.856], [-3.961, -3.011, -12.776], [-9.489, -1.178, -12.71], [-5.604, -8.132, -12.077], [-9.416, -3.449, -11.808], [-3.94, -0.847, -11.67], [-7.242, -0.94, -11.744], [-6.165, -3.079, -11.712], [-7.694, 3.891, -11.626], [-7.605, -6.826, -11.532], [-3.818, -6.753, -11.496], [-5.685, 2.602, -11.498], [-2.09, -2.592, -11.318], [-5.753, -9.369, -9.893], [-0.061, -0.018, -9.732], [-9.608, -4.19, -9.591], [-5.836, -4.104, -9.604], [-7.64, 0.045, -9.622], [-3.814, 0.096, -9.541], [-3.87, -5.416, -9.565], [-7.693, -5.553, -9.535], [-1.932, -4.106, -9.554], [-5.74, 1.422, -9.472], [-5.759, -8.211, -7.781], [-7.726, 4.119, -7.731], [-9.618, -2.737, -7.729], [-3.82, -1.35, -7.689], [-5.761, -2.701, -7.714], [-7.699, -1.364, -7.73], [-1.915, -2.724, -7.652], [-3.861, -6.831, -7.687], [-7.664, -6.848, -7.612], [-5.794, 2.782, -7.604], [-5.759, -4.063, -5.779], [-5.789, 1.352, -5.748], [-1.922, -4.095, -5.752], [-5.769, -9.515, -5.8], [-9.615, -4.078, -5.781], [-3.849, 0.007, -5.767], [-7.676, -5.426, -5.753], [-0.01, 0.007, -5.781], [-3.85, -5.445, -5.773], [-7.7, -0.019, -5.782], [-3.846, -1.36, -3.846], [-7.693, -6.8, -3.846], [-7.693, 4.08, -3.846], [-3.846, -6.8, -3.846], [-7.693, -1.36, -3.846], [-5.77, -8.159, -3.846], [-5.77, -2.72, -3.846], [-9.616, -2.72, -3.846], [-1.923, -2.72, -3.846], [-5.77, 2.72, -3.846], [-5.77, -9.519, -1.923], [-5.77, -4.08, -1.923], [-9.616, -4.08, -1.923], [-1.923, -4.08, -1.923], [-5.77, 1.36, -1.923], [-3.846, -5.44, -1.923], [-3.846, 0.0, -1.923], [-7.693, 0.0, -1.923], [0.0, 0.0, -1.923], [-7.693, -5.44, -1.923], [-3.846, -6.8, 0.0], [-3.846, -1.36, 0.0], [-7.693, -1.36, 0.0], [-7.693, 4.08, 0.0], [-7.693, -6.8, 0.0], [-1.923, -2.72, 0.0], [-5.77, -8.159, 0.0], [-5.77, 2.72, 0.0], [-9.616, -2.72, 0.0], [-5.77, -2.72, 0.0], [-1.923, -4.08, 1.923], [-5.77, -9.519, 1.923], [-5.77, 1.36, 1.923], [-9.616, -4.08, 1.923], [-5.77, -4.08, 1.923], [0.0, 0.0, 1.923], [-3.846, -5.44, 1.923], [-7.693, -5.44, 1.923], [-7.693, 0.0, 1.923], [-3.846, 0.0, 1.923], [-7.693, 4.08, 3.846], [-3.846, -6.8, 3.846], [-7.693, -6.8, 3.846], [-7.693, -1.36, 3.846], [-3.846, -1.36, 3.846], [-9.616, -2.72, 3.846], [-1.923, -2.72, 3.846], [-5.77, -2.72, 3.846], [-5.77, 2.72, 3.846], [-5.77, -8.159, 3.846], [-9.627, -4.084, 5.768], [-1.924, -4.063, 5.775], [-5.762, -4.105, 5.782], [-5.76, 1.362, 5.772], [-5.762, -9.525, 5.778], [-7.694, 0.035, 5.725], [0.006, -0.009, 5.78], [-3.841, 0.002, 5.763], [-7.7, -5.452, 5.783], [-3.84, -5.446, 5.772], [-7.706, -1.368, 7.577], [-3.806, -1.37, 7.681], [-3.864, -6.791, 7.71], [-5.789, -2.675, 7.661], [-9.624, -2.696, 7.664], [-7.714, -6.824, 7.713], [-7.644, 4.088, 7.721], [-1.869, -2.712, 7.712], [-5.78, -8.166, 7.709], [-5.773, 2.673, 7.726], [-3.948, -5.176, 9.416], [-1.824, -4.168, 9.555], [-7.791, -5.447, 9.61], [-7.678, -0.212, 9.573], [-3.871, -0.035, 9.644], [-5.842, 1.274, 9.635], [-11.398, -5.454, 9.66], [-9.608, -3.923, 9.654], [-1.788, 1.33, 9.657], [-5.853, -3.694, 9.765], [-5.807, -5.695, 11.078], [-3.709, -1.821, 11.321], [-5.676, -8.034, 11.545], [-7.64, -1.482, 11.6], [-9.655, -2.812, 11.755], [-8.121, -6.383, 11.767], [-6.138, 2.258, 11.771], [-7.227, 4.411, 11.795], [-1.714, -3.476, 11.787], [-2.901, 0.531, 11.845], [-3.767, -4.666, 12.024], [-5.663, -2.915, 12.121], [-3.86, -6.972, 12.694], [-1.792, -1.286, 12.814], [-3.912, 2.368, 12.827], [-7.664, 0.617, 12.904], [-9.548, -4.923, 13.037], [-7.393, -3.958, 13.927], [-9.624, -0.444, 14.152], [-6.593, -1.356, 14.145], [-3.904, -2.22, 14.178], [-7.678, 5.07, 14.412], [-5.756, 1.409, 14.37], [-5.774, -7.672, 14.371], [-10.654, -3.135, 14.431], [-4.776, -4.972, 14.353], [-8.623, 2.382, 14.502], [-2.87, 0.508, 14.494], [-8.635, -6.782, 14.533], [-8.551, -2.258, 15.646], [-6.69, -5.72, 15.789], [-2.902, -4.028, 15.804], [-4.835, -0.493, 15.807], [-4.835, -9.441, 15.98], [-6.708, 3.199, 15.984], [-4.779, -4.925, 17.326], [-10.478, -3.083, 17.218], [-8.554, -6.721, 17.318], [-2.969, 0.5, 17.307], [-8.722, 2.308, 17.346], [-6.747, -1.359, 17.239], [-7.746, 5.001, 17.433], [-5.706, 1.333, 17.399], [-3.846, -2.232, 17.409], [-9.56, -0.438, 17.251], [-7.699, -3.995, 17.352], [-5.81, -7.572, 17.405], [-3.843, 2.322, 18.886], [-1.998, -1.266, 18.899], [-7.666, 0.435, 18.784], [-5.803, -3.101, 18.85], [-3.758, -6.759, 18.796], [-9.624, -4.927, 18.765], [-5.74, -7.586, 20.26], [-7.678, 5.04, 20.256], [-5.737, 1.294, 20.325], [-3.938, -2.171, 20.366], [-9.516, -0.523, 20.289], [-7.736, -4.004, 20.258], [-8.586, 2.316, 20.271], [-6.734, -1.332, 20.511], [-4.738, -4.922, 20.322], [-10.532, -3.134, 20.368], [-8.653, -6.722, 20.389], [-3.084, 0.446, 20.445]]}}, {"contact_face": "(110)", "contact_strains_percent": [5.8, 5.8], "area_angstrom2": 83.7, "formula": "Ga42Pt21Si104", "electron_barrier_eV": 0.7, "hole_barrier_eV": 0.42, "interface_energy_J_per_m2": 0.86, "k_mesh": [4, 4, 1], "largest_force_eV_per_angstrom": 0.075, "relaxation_settled": true, "thickest_mixed_layer_angstrom": 0.0, "contact_atoms": 63, "contact_atoms_over_3.6_angstrom_from_the_semiconductors": 45, "structure_from_the_learned_potential": {"lattice_angstrom": [[7.693, 0.0, 0.0], [0.0, 10.879, 0.0], [-2.59, -1.848, 38.473]], "species": ["Ga", "Ga", "Pt", "Pt", "Ga", "Ga", "Pt", "Ga", "Ga", "Ga", "Ga", "Ga", "Ga", "Pt", "Pt", "Ga", "Ga", "Pt", "Si", "Si", "Si", "Si", "Si", "Si", "Si", "Si", "Si", "Si", "Si", "Si", "Si", "Si", "Si", "Si", "Si", "Si", "Si", "Si", "Si", "Si", "Si", "Si", "Si", "Si", "Si", "Si", "Si", "Si", "Si", "Si", "Si", "Si", "Si", "Si", "Si", "Si", "Si", "Si", "Si", "Si", "Si", "Si", "Si", "Si", "Si", "Si", "Si", "Si", "Si", "Si", "Si", "Si", "Si", "Si", "Si", "Si", "Si", "Si", "Si", "Si", "Si", "Si", "Si", "Si", "Si", "Si", "Si", "Si", "Si", "Si", "Si", "Si", "Si", "Si", "Si", "Si", "Si", "Si", "Si", "Si", "Si", "Si", "Si", "Si", "Si", "Si", "Si", "Si", "Si", "Si", "Si", "Si", "Si", "Si", "Si", "Si", "Si", "Si", "Si", "Si", "Si", "Si", "Pt", "Ga", "Ga", "Pt", "Pt", "Ga", "Ga", "Ga", "Ga", "Ga", "Ga", "Pt", "Ga", "Ga", "Pt", "Pt", "Ga", "Ga", "Ga", "Ga", "Ga", "Ga", "Ga", "Ga", "Pt", "Pt", "Pt", "Ga", "Ga", "Ga", "Ga", "Ga", "Ga", "Pt", "Pt", "Pt", "Ga", "Ga", "Ga", "Ga", "Ga", "Ga", "Pt", "Pt", "Pt"], "cartesian_positions_angstrom": [[3.656, 5.368, -15.529], [5.991, 6.886, -15.527], [3.532, 7.96, -15.517], [6.116, 4.296, -15.51], [6.25, 1.642, -15.466], [3.401, 10.623, -15.464], [0.977, 0.69, -15.442], [1.044, 8.918, -15.408], [0.915, 3.344, -15.406], [4.557, 3.186, -13.93], [5.084, 9.066, -13.929], [2.13, 6.942, -13.601], [7.522, 5.323, -13.601], [2.368, 4.404, -13.557], [7.281, 7.859, -13.559], [7.304, 10.811, -13.481], [2.33, 1.439, -13.475], [4.816, 0.686, -13.348], [5.574, 2.464, -11.635], [4.074, 9.797, -11.633], [2.127, 8.333, -11.598], [7.518, 3.927, -11.603], [3.72, 4.037, -11.525], [5.924, 8.222, -11.524], [1.806, 2.662, -11.473], [0.144, 9.599, -11.472], [1.938, 6.844, -9.726], [7.697, 5.411, -9.727], [3.846, 5.47, -9.668], [5.788, 6.784, -9.67], [3.872, 10.892, -9.56], [5.765, 1.367, -9.562], [1.935, 1.345, -9.542], [0.008, 0.032, -9.539], [1.907, 8.129, -7.723], [0.031, 4.125, -7.724], [5.771, 8.135, -7.716], [3.859, 4.117, -7.715], [5.793, 2.774, -7.688], [3.838, 9.481, -7.689], [1.943, 2.75, -7.67], [7.687, 9.502, -7.669], [5.774, 6.8, -5.774], [5.772, 1.373, -5.782], [1.926, 6.801, -5.775], [1.931, 1.362, -5.767], [0.0, 0.005, -5.764], [0.005, 5.446, -5.773], [3.851, -0.005, -5.778], [3.85, 5.447, -5.77], [0.0, 9.519, -3.846], [0.0, 4.08, -3.846], [3.846, 9.519, -3.846], [3.846, 4.08, -3.846], [1.923, 2.72, -3.846], [1.923, 8.159, -3.846], [5.77, 2.72, -3.846], [5.77, 8.159, -3.846], [1.923, 1.36, -1.923], [1.923, 6.8, -1.923], [5.77, 1.36, -1.923], [5.77, 6.8, -1.923], [3.846, 5.44, -1.923], [3.846, 0.0, -1.923], [0.0, 5.44, -1.923], [0.0, 0.0, -1.923], [3.846, 4.08, 0.0], [3.846, 9.519, 0.0], [0.0, 4.08, 0.0], [0.0, 9.519, 0.0], [5.77, 8.159, 0.0], [5.77, 2.72, 0.0], [1.923, 8.159, 0.0], [1.923, 2.72, 0.0], [5.77, 6.8, 1.923], [5.77, 1.36, 1.923], [1.923, 6.8, 1.923], [1.923, 1.36, 1.923], [0.0, 0.0, 1.923], [0.0, 5.44, 1.923], [3.846, 0.0, 1.923], [3.846, 5.44, 1.923], [0.0, 9.519, 3.846], [0.0, 4.08, 3.846], [3.846, 9.519, 3.846], [3.846, 4.08, 3.846], [1.923, 2.72, 3.846], [1.923, 8.159, 3.846], [5.77, 2.72, 3.846], [5.77, 8.159, 3.846], [1.918, 1.355, 5.774], [1.924, 6.797, 5.766], [5.766, 1.355, 5.772], [5.765, 6.808, 5.782], [3.844, 5.429, 5.781], [3.842, 0.002, 5.772], [-0.007, 5.44, 5.766], [-0.003, 0.0, 5.776], [7.674, 4.051, 7.668], [1.929, 8.18, 7.671], [3.823, 4.028, 7.687], [5.778, 8.203, 7.691], [3.844, 9.547, 7.714], [5.757, 2.685, 7.716], [0.017, 9.554, 7.726], [1.892, 2.676, 7.725], [7.68, 5.459, 9.537], [1.915, 6.768, 9.54], [3.851, 5.433, 9.561], [5.742, 6.788, 9.559], [5.766, 1.328, 9.667], [3.826, 0.012, 9.671], [7.675, 10.835, 9.73], [1.919, 1.386, 9.726], [0.116, 4.143, 11.467], [1.776, 8.078, 11.474], [5.901, 2.761, 11.522], [3.696, 9.45, 11.525], [7.488, 9.345, 11.601], [2.096, 2.874, 11.601], [4.048, 4.337, 11.635], [5.546, 7.876, 11.636], [4.794, 6.105, 13.348], [2.305, 6.861, 13.48], [7.279, 5.343, 13.485], [7.26, 2.399, 13.555], [2.347, 9.816, 13.557], [7.498, 10.737, 13.598], [2.108, 1.475, 13.598], [5.062, 3.604, 13.928], [4.536, 8.602, 13.939], [0.889, 8.756, 15.402], [1.016, 3.448, 15.411], [0.949, 6.103, 15.444], [3.371, 5.154, 15.46], [6.221, 7.052, 15.464], [6.095, 9.716, 15.517], [3.508, 2.497, 15.514], [5.972, 1.427, 15.528], [3.634, 10.787, 15.525], [4.961, 3.5, 17.389], [7.539, 10.731, 17.361], [2.354, 7.105, 17.343], [7.238, 5.098, 17.346], [2.071, 1.478, 17.363], [4.635, 8.694, 17.38], [7.36, 2.48, 17.414], [2.241, 9.722, 17.402], [4.796, 6.098, 17.386], [1.116, 3.507, 19.233], [3.679, 10.74, 19.244], [6.242, 7.113, 19.232], [3.355, 5.082, 19.226], [5.919, 1.435, 19.24], [0.793, 8.71, 19.239], [3.517, 2.472, 19.236], [6.082, 9.718, 19.213], [0.951, 6.104, 19.258], [4.963, 3.466, 21.108], [7.486, 10.724, 21.128], [2.401, 7.131, 21.092], [7.19, 5.093, 21.112], [2.075, 1.445, 21.082], [4.68, 8.718, 21.128], [7.366, 2.463, 21.063], [2.236, 9.725, 21.086], [4.792, 6.099, 21.07]]}, "structure_relaxed_in_r2scan": {"lattice_angstrom": [[7.693, 0.0, 0.0], [0.0, 10.879, 0.0], [-2.593, -1.821, 38.552]], "species": ["Ga", "Ga", "Pt", "Pt", "Ga", "Ga", "Pt", "Ga", "Ga", "Ga", "Ga", "Ga", "Ga", "Pt", "Pt", "Ga", "Ga", "Pt", "Si", "Si", "Si", "Si", "Si", "Si", "Si", "Si", "Si", "Si", "Si", "Si", "Si", "Si", "Si", "Si", "Si", "Si", "Si", "Si", "Si", "Si", "Si", "Si", "Si", "Si", "Si", "Si", "Si", "Si", "Si", "Si", "Si", "Si", "Si", "Si", "Si", "Si", "Si", "Si", "Si", "Si", "Si", "Si", "Si", "Si", "Si", "Si", "Si", "Si", "Si", "Si", "Si", "Si", "Si", "Si", "Si", "Si", "Si", "Si", "Si", "Si", "Si", "Si", "Si", "Si", "Si", "Si", "Si", "Si", "Si", "Si", "Si", "Si", "Si", "Si", "Si", "Si", "Si", "Si", "Si", "Si", "Si", "Si", "Si", "Si", "Si", "Si", "Si", "Si", "Si", "Si", "Si", "Si", "Si", "Si", "Si", "Si", "Si", "Si", "Si", "Si", "Si", "Si", "Pt", "Ga", "Ga", "Pt", "Pt", "Ga", "Ga", "Ga", "Ga", "Ga", "Ga", "Pt", "Ga", "Ga", "Pt", "Pt", "Ga", "Ga", "Ga", "Ga", "Ga", "Ga", "Ga", "Ga", "Pt", "Pt", "Pt", "Ga", "Ga", "Ga", "Ga", "Ga", "Ga", "Pt", "Pt", "Pt", "Ga", "Ga", "Ga", "Ga", "Ga", "Ga", "Pt", "Pt", "Pt"], "cartesian_positions_angstrom": [[3.659, 5.392, -15.514], [5.958, 6.837, -15.521], [3.521, 7.97, -15.531], [6.116, 4.276, -15.518], [6.263, 1.637, -15.424], [3.366, 10.621, -15.434], [0.973, 0.71, -15.412], [1.043, 8.959, -15.384], [0.885, 3.336, -15.39], [4.538, 3.171, -13.947], [5.101, 9.113, -13.972], [2.068, 6.978, -13.603], [7.551, 5.298, -13.581], [2.403, 4.444, -13.584], [7.209, 7.827, -13.612], [7.29, 10.846, -13.426], [2.348, 1.396, -13.413], [4.815, 0.697, -13.336], [5.51, 2.441, -11.602], [4.135, 9.816, -11.606], [2.211, 8.348, -11.605], [7.437, 3.91, -11.596], [3.673, 4.02, -11.526], [5.964, 8.22, -11.538], [1.744, 2.655, -11.471], [0.2, 9.588, -11.483], [1.942, 6.841, -9.744], [7.692, 5.41, -9.737], [3.845, 5.462, -9.682], [5.785, 6.785, -9.686], [3.873, 10.887, -9.536], [5.759, 1.357, -9.538], [1.925, 1.341, -9.539], [0.007, 0.012, -9.541], [1.9, 8.112, -7.732], [0.034, 4.131, -7.73], [5.768, 8.126, -7.723], [3.857, 4.112, -7.725], [5.798, 2.778, -7.686], [3.829, 9.465, -7.685], [1.941, 2.747, -7.67], [7.683, 9.491, -7.67], [5.773, 6.796, -5.776], [5.773, 1.372, -5.782], [1.924, 6.797, -5.775], [1.928, 1.36, -5.767], [-0.0, 0.0, -5.767], [0.006, 5.443, -5.774], [3.85, -0.01, -5.782], [3.849, 5.442, -5.777], [0.0, 9.519, -3.846], [0.0, 4.08, -3.846], [3.846, 9.519, -3.846], [3.846, 4.08, -3.846], [1.923, 2.72, -3.846], [1.923, 8.159, -3.846], [5.77, 2.72, -3.846], [5.77, 8.159, -3.846], [1.923, 1.36, -1.923], [1.923, 6.8, -1.923], [5.77, 1.36, -1.923], [5.77, 6.8, -1.923], [3.846, 5.44, -1.923], [3.846, 0.0, -1.923], [0.0, 5.44, -1.923], [0.0, 0.0, -1.923], [3.846, 4.08, 0.0], [3.846, 9.519, 0.0], [0.0, 4.08, 0.0], [0.0, 9.519, 0.0], [5.77, 8.159, 0.0], [5.77, 2.72, 0.0], [1.923, 8.159, 0.0], [1.923, 2.72, 0.0], [5.77, 6.8, 1.923], [5.77, 1.36, 1.923], [1.923, 6.8, 1.923], [1.923, 1.36, 1.923], [0.0, 0.0, 1.923], [0.0, 5.44, 1.923], [3.846, 0.0, 1.923], [3.846, 5.44, 1.923], [0.0, 9.519, 3.846], [0.0, 4.08, 3.846], [3.846, 9.519, 3.846], [3.846, 4.08, 3.846], [1.923, 2.72, 3.846], [1.923, 8.159, 3.846], [5.77, 2.72, 3.846], [5.77, 8.159, 3.846], [1.918, 1.354, 5.771], [1.924, 6.798, 5.764], [5.768, 1.355, 5.774], [5.767, 6.808, 5.78], [3.844, 5.427, 5.782], [3.844, 0.002, 5.775], [-0.005, 5.438, 5.766], [-0.0, 0.001, 5.774], [7.677, 4.049, 7.666], [1.935, 8.185, 7.666], [3.818, 4.018, 7.682], [5.788, 8.212, 7.681], [3.849, 9.549, 7.72], [5.761, 2.685, 7.722], [0.024, 9.563, 7.729], [1.89, 2.665, 7.727], [7.693, 5.456, 9.532], [1.919, 6.785, 9.535], [3.859, 5.441, 9.53], [5.745, 6.788, 9.529], [5.773, 1.333, 9.677], [3.833, 0.012, 9.681], [7.676, 10.835, 9.738], [1.926, 1.386, 9.733], [0.182, 4.141, 11.461], [1.726, 8.089, 11.476], [5.947, 2.777, 11.518], [3.655, 9.454, 11.53], [7.406, 9.327, 11.597], [2.182, 2.887, 11.59], [4.109, 4.356, 11.594], [5.484, 7.858, 11.597], [4.803, 6.097, 13.325], [2.328, 6.826, 13.416], [7.271, 5.399, 13.404], [7.216, 2.35, 13.576], [2.412, 9.848, 13.604], [7.553, 10.695, 13.595], [2.068, 1.496, 13.573], [5.082, 3.624, 13.94], [4.518, 8.558, 13.965], [0.886, 8.712, 15.373], [1.042, 3.455, 15.381], [0.955, 6.081, 15.402], [3.358, 5.156, 15.415], [6.254, 7.048, 15.427], [6.099, 9.7, 15.522], [3.506, 2.514, 15.512], [5.964, 1.398, 15.506], [3.663, 10.833, 15.513], [4.966, 3.507, 17.401], [7.551, 10.748, 17.376], [2.325, 7.078, 17.37], [7.264, 5.128, 17.367], [2.078, 1.467, 17.387], [4.626, 8.678, 17.383], [7.352, 2.507, 17.381], [2.248, 9.7, 17.349], [4.799, 6.095, 17.337], [1.091, 3.503, 19.265], [3.643, 10.718, 19.272], [6.21, 7.1, 19.282], [3.389, 5.122, 19.272], [5.942, 1.458, 19.281], [0.821, 8.739, 19.264], [3.516, 2.479, 19.271], [6.08, 9.729, 19.211], [0.953, 6.112, 19.341], [4.951, 3.494, 21.157], [7.464, 10.717, 21.179], [2.409, 7.165, 21.164], [7.171, 5.092, 21.17], [2.066, 1.456, 21.144], [4.704, 8.762, 21.176], [7.373, 2.456, 21.164], [2.232, 9.747, 21.207], [4.783, 6.139, 21.195]]}}, {"contact_face": "(111)", "contact_strains_percent": [5.8, 3.7], "area_angstrom2": 83.7, "formula": "Ga40Pt26Si104", "electron_barrier_eV": 0.66, "hole_barrier_eV": 0.46, "interface_energy_J_per_m2": 0.8, "rough_electron_barriers_at_the_semiconductors_upper_and_lower_faces_from_the_field_in_its_middle_eV": [0.73, 0.6], "k_mesh": [4, 4, 1], "largest_force_eV_per_angstrom": 0.072, "relaxation_settled": true, "thickest_mixed_layer_angstrom": 0.0, "contact_atoms": 66, "contact_atoms_over_3.6_angstrom_from_the_semiconductors": 44, "structure_from_the_learned_potential": {"lattice_angstrom": [[-7.693, 0.0, 0.0], [-3.846, -10.879, 0.0], [4.29, 2.39, 38.854]], "species": ["Pt", "Pt", "Pt", "Pt", "Pt", "Ga", "Ga", "Ga", "Ga", "Ga", "Ga", "Ga", "Ga", "Ga", "Ga", "Pt", "Pt", "Pt", "Pt", "Pt", "Pt", "Si", "Si", "Si", "Si", "Si", "Si", "Si", "Si", "Si", "Si", "Si", "Si", "Si", "Si", "Si", "Si", "Si", "Si", "Si", "Si", "Si", "Si", "Si", "Si", "Si", "Si", "Si", "Si", "Si", "Si", "Si", "Si", "Si", "Si", "Si", "Si", "Si", "Si", "Si", "Si", "Si", "Si", "Si", "Si", "Si", "Si", "Si", "Si", "Si", "Si", "Si", "Si", "Si", "Si", "Si", "Si", "Si", "Si", "Si", "Si", "Si", "Si", "Si", "Si", "Si", "Si", "Si", "Si", "Si", "Si", "Si", "Si", "Si", "Si", "Si", "Si", "Si", "Si", "Si", "Si", "Si", "Si", "Si", "Si", "Si", "Si", "Si", "Si", "Si", "Si", "Si", "Si", "Si", "Si", "Si", "Si", "Si", "Si", "Si", "Si", "Si", "Si", "Si", "Si", "Pt", "Pt", "Pt", "Pt", "Pt", "Ga", "Ga", "Ga", "Ga", "Ga", "Ga", "Ga", "Ga", "Ga", "Ga", "Pt", "Pt", "Pt", "Pt", "Pt", "Ga", "Ga", "Ga", "Ga", "Ga", "Ga", "Ga", "Ga", "Ga", "Ga", "Pt", "Pt", "Pt", "Pt", "Pt", "Ga", "Ga", "Ga", "Ga", "Ga", "Ga", "Ga", "Ga", "Ga", "Ga"], "cartesian_positions_angstrom": [[-10.737, -8.741, -16.38], [-6.893, -6.624, -16.391], [-6.888, -2.242, -16.401], [-3.031, -4.378, -16.347], [-3.05, -0.023, -16.3], [-5.64, -4.428, -15.709], [-5.661, -0.099, -15.627], [-1.742, -2.205, -15.642], [-5.55, -8.762, -15.636], [-9.505, -6.518, -15.586], [-7.159, -6.663, -13.956], [-10.614, -8.732, -13.903], [-3.476, -3.828, -13.92], [-7.126, -2.536, -13.908], [-7.215, -10.848, -13.828], [-4.886, -10.186, -13.11], [-4.91, -7.383, -13.073], [-5.755, -4.618, -13.056], [-9.607, -10.845, -13.011], [-1.901, -1.961, -12.975], [-9.553, -6.655, -12.864], [-8.768, -8.769, -11.929], [-6.324, -8.788, -11.85], [-7.718, -5.4, -11.848], [-3.854, -5.659, -11.852], [-1.885, -3.991, -11.821], [-7.603, -1.094, -11.773], [-3.993, -1.324, -11.703], [-5.812, -2.802, -11.5], [-9.505, -9.518, -9.747], [-11.488, -10.834, -9.697], [-5.779, -9.565, -9.674], [-3.813, -0.107, -9.648], [-3.951, -5.372, -9.509], [-7.666, -5.392, -9.498], [-1.968, -4.161, -9.459], [-5.821, -3.963, -9.434], [-9.601, -8.18, -7.777], [-7.678, -1.274, -7.709], [-5.776, -8.227, -7.721], [-3.832, -1.344, -7.658], [-3.871, -6.868, -7.714], [-1.899, -2.65, -7.677], [-7.666, -6.86, -7.687], [-5.777, -2.627, -7.566], [-9.615, -9.497, -5.797], [-5.77, -9.522, -5.759], [-5.766, -4.094, -5.744], [-1.911, -4.079, -5.787], [-7.687, -5.455, -5.78], [-3.84, -5.46, -5.795], [-3.848, 0.022, -5.753], [0.002, 0.026, -5.756], [-7.693, -6.8, -3.846], [-3.846, -6.8, -3.846], [-3.846, -1.36, -3.846], [-7.693, -1.36, -3.846], [-5.77, -2.72, -3.846], [-1.923, -2.72, -3.846], [-5.77, -8.159, -3.846], [-9.616, -8.159, -3.846], [-5.77, -4.08, -1.923], [-1.923, -4.08, -1.923], [-5.77, -9.519, -1.923], [-9.616, -9.519, -1.923], [-3.846, 0.0, -1.923], [0.0, 0.0, -1.923], [-3.846, -5.44, -1.923], [-7.693, -5.44, -1.923], [-3.846, -1.36, 0.0], [-7.693, -1.36, 0.0], [-3.846, -6.8, 0.0], [-7.693, -6.8, 0.0], [-5.77, -8.159, 0.0], [-9.616, -8.159, 0.0], [-1.923, -2.72, 0.0], [-5.77, -2.72, 0.0], [-5.77, -9.519, 1.923], [-9.616, -9.519, 1.923], [-1.923, -4.08, 1.923], [-5.77, -4.08, 1.923], [-3.846, -5.44, 1.923], [-7.693, -5.44, 1.923], [0.0, 0.0, 1.923], [-3.846, 0.0, 1.923], [-3.846, -6.8, 3.846], [-7.693, -6.8, 3.846], [-7.693, -1.36, 3.846], [-3.846, -1.36, 3.846], [-1.923, -2.72, 3.846], [-5.77, -2.72, 3.846], [-9.616, -8.159, 3.846], [-5.77, -8.159, 3.846], [-1.92, -4.062, 5.788], [-5.779, -4.055, 5.801], [-9.613, -9.54, 5.754], [-5.781, -9.546, 5.747], [-0.004, -0.013, 5.802], [-3.854, -0.022, 5.776], [-7.697, -5.429, 5.769], [-3.848, -5.419, 5.736], [-3.846, -6.865, 7.57], [-5.793, -8.169, 7.638], [-7.698, -6.797, 7.684], [-1.923, -2.7, 7.734], [-3.848, -1.356, 7.73], [-9.596, -8.195, 7.675], [-5.796, -2.686, 7.756], [-7.713, -1.329, 7.79], [-3.88, -5.414, 9.362], [-1.948, -4.12, 9.608], [-5.776, -9.458, 9.598], [-5.787, -4.095, 9.648], [-9.606, -9.561, 9.605], [-7.723, -5.47, 9.638], [-3.789, -0.027, 9.677], [-3.874, -10.837, 9.739], [-3.919, -6.663, 11.287], [-9.789, -8.168, 11.479], [-5.856, -8.087, 11.518], [-7.856, -6.82, 11.568], [-3.638, -1.436, 11.611], [-5.278, -3.306, 11.837], [-2.228, -3.403, 11.859], [-7.666, -0.434, 12.105], [-7.742, -2.887, 12.825], [-3.721, -4.979, 12.996], [-5.54, -1.197, 12.964], [-5.484, -9.72, 13.202], [-10.332, -9.497, 13.313], [-8.771, -5.459, 13.426], [-7.928, -10.026, 13.409], [-1.925, -1.365, 13.54], [-6.18, -4.729, 13.686], [-4.241, -7.484, 13.728], [-6.481, -2.037, 15.21], [-2.592, -4.21, 15.32], [-6.401, -6.438, 15.579], [-10.08, -8.408, 15.532], [-6.33, -10.618, 15.572], [-8.97, -10.731, 15.832], [-1.338, -2.047, 15.934], [-5.069, -4.193, 15.951], [-5.003, -8.496, 16.018], [-8.869, -6.27, 16.052], [-7.648, -4.08, 16.727], [-3.883, -1.994, 16.633], [-3.757, -10.761, 16.675], [-7.64, -8.549, 16.776], [-3.739, -6.303, 16.812], [-5.054, -8.542, 18.562], [-8.942, -6.385, 18.603], [-5.094, -4.195, 18.516], [-1.233, -2.015, 18.493], [-8.938, -10.729, 18.428], [-3.777, -10.734, 19.237], [-7.635, -8.576, 19.274], [-3.787, -6.374, 19.336], [-7.624, -4.203, 19.248], [-3.797, -2.022, 19.183], [-6.35, -6.383, 19.92], [-2.498, -4.161, 19.921], [-6.34, -2.008, 19.938], [-6.344, -10.749, 19.902], [-10.184, -8.581, 19.983], [-3.88, -10.695, 21.778], [-7.75, -8.545, 21.802], [-3.92, -6.374, 21.87], [-7.73, -4.159, 21.786], [-3.905, -2.029, 21.742]]}, "structure_relaxed_in_r2scan": {"lattice_angstrom": [[-7.693, 0.0, 0.0], [-3.846, -10.879, 0.0], [4.325, 2.328, 38.856]], "species": ["Pt", "Pt", "Pt", "Pt", "Pt", "Ga", "Ga", "Ga", "Ga", "Ga", "Ga", "Ga", "Ga", "Ga", "Ga", "Pt", "Pt", "Pt", "Pt", "Pt", "Pt", "Si", "Si", "Si", "Si", "Si", "Si", "Si", "Si", "Si", "Si", "Si", "Si", "Si", "Si", "Si", "Si", "Si", "Si", "Si", "Si", "Si", "Si", "Si", "Si", "Si", "Si", "Si", "Si", "Si", "Si", "Si", "Si", "Si", "Si", "Si", "Si", "Si", "Si", "Si", "Si", "Si", "Si", "Si", "Si", "Si", "Si", "Si", "Si", "Si", "Si", "Si", "Si", "Si", "Si", "Si", "Si", "Si", "Si", "Si", "Si", "Si", "Si", "Si", "Si", "Si", "Si", "Si", "Si", "Si", "Si", "Si", "Si", "Si", "Si", "Si", "Si", "Si", "Si", "Si", "Si", "Si", "Si", "Si", "Si", "Si", "Si", "Si", "Si", "Si", "Si", "Si", "Si", "Si", "Si", "Si", "Si", "Si", "Si", "Si", "Si", "Si", "Si", "Si", "Si", "Pt", "Pt", "Pt", "Pt", "Pt", "Ga", "Ga", "Ga", "Ga", "Ga", "Ga", "Ga", "Ga", "Ga", "Ga", "Pt", "Pt", "Pt", "Pt", "Pt", "Ga", "Ga", "Ga", "Ga", "Ga", "Ga", "Ga", "Ga", "Ga", "Ga", "Pt", "Pt", "Pt", "Pt", "Pt", "Ga", "Ga", "Ga", "Ga", "Ga", "Ga", "Ga", "Ga", "Ga", "Ga"], "cartesian_positions_angstrom": [[-10.767, -8.722, -16.383], [-6.893, -6.622, -16.397], [-6.927, -2.214, -16.361], [-3.056, -4.361, -16.365], [-3.068, -0.013, -16.343], [-5.645, -4.407, -15.714], [-5.66, -0.076, -15.611], [-1.779, -2.176, -15.665], [-5.568, -8.755, -15.624], [-9.539, -6.483, -15.548], [-7.179, -6.602, -13.973], [-10.635, -8.703, -13.879], [-3.508, -3.753, -13.918], [-7.205, -2.652, -13.896], [-7.207, -10.891, -13.864], [-4.919, -10.184, -13.131], [-4.959, -7.375, -13.092], [-5.748, -4.604, -13.068], [-9.578, -10.799, -13.036], [-1.907, -1.972, -12.975], [-9.528, -6.661, -12.861], [-8.74, -8.754, -11.901], [-6.311, -8.797, -11.827], [-7.696, -5.402, -11.828], [-3.842, -5.677, -11.875], [-1.865, -4.016, -11.827], [-7.58, -1.059, -11.813], [-3.983, -1.312, -11.702], [-5.794, -2.774, -11.506], [-9.49, -9.535, -9.733], [-11.471, -10.85, -9.7], [-5.754, -9.572, -9.656], [-3.792, -0.113, -9.639], [-3.958, -5.398, -9.52], [-7.662, -5.411, -9.482], [-1.978, -4.181, -9.461], [-5.828, -3.96, -9.442], [-9.602, -8.192, -7.773], [-7.675, -1.28, -7.717], [-5.773, -8.241, -7.708], [-3.824, -1.352, -7.658], [-3.876, -6.877, -7.716], [-1.892, -2.663, -7.686], [-7.664, -6.874, -7.676], [-5.771, -2.635, -7.569], [-9.616, -9.502, -5.794], [-5.768, -9.53, -5.752], [-5.763, -4.098, -5.744], [-1.907, -4.083, -5.79], [-7.684, -5.459, -5.78], [-3.835, -5.463, -5.802], [-3.845, 0.017, -5.756], [0.002, 0.018, -5.761], [-7.693, -6.8, -3.846], [-3.846, -6.8, -3.846], [-3.846, -1.36, -3.846], [-7.693, -1.36, -3.846], [-5.77, -2.72, -3.846], [-1.923, -2.72, -3.846], [-5.77, -8.159, -3.846], [-9.616, -8.159, -3.846], [-5.77, -4.08, -1.923], [-1.923, -4.08, -1.923], [-5.77, -9.519, -1.923], [-9.616, -9.519, -1.923], [-3.846, 0.0, -1.923], [0.0, 0.0, -1.923], [-3.846, -5.44, -1.923], [-7.693, -5.44, -1.923], [-3.846, -1.36, 0.0], [-7.693, -1.36, 0.0], [-3.846, -6.8, 0.0], [-7.693, -6.8, 0.0], [-5.77, -8.159, 0.0], [-9.616, -8.159, 0.0], [-1.923, -2.72, 0.0], [-5.77, -2.72, 0.0], [-5.77, -9.519, 1.923], [-9.616, -9.519, 1.923], [-1.923, -4.08, 1.923], [-5.77, -4.08, 1.923], [-3.846, -5.44, 1.923], [-7.693, -5.44, 1.923], [0.0, 0.0, 1.923], [-3.846, 0.0, 1.923], [-3.846, -6.8, 3.846], [-7.693, -6.8, 3.846], [-7.693, -1.36, 3.846], [-3.846, -1.36, 3.846], [-1.923, -2.72, 3.846], [-5.77, -2.72, 3.846], [-9.616, -8.159, 3.846], [-5.77, -8.159, 3.846], [-1.92, -4.067, 5.789], [-5.78, -4.059, 5.804], [-9.614, -9.531, 5.764], [-5.779, -9.538, 5.755], [-0.003, -0.009, 5.802], [-3.853, -0.017, 5.777], [-7.696, -5.435, 5.775], [-3.849, -5.423, 5.743], [-3.843, -6.859, 7.591], [-5.784, -8.174, 7.658], [-7.692, -6.798, 7.696], [-1.923, -2.702, 7.73], [-3.85, -1.359, 7.722], [-9.592, -8.194, 7.694], [-5.796, -2.69, 7.754], [-7.714, -1.332, 7.78], [-3.887, -5.405, 9.392], [-1.944, -4.111, 9.607], [-5.768, -9.474, 9.618], [-5.798, -4.078, 9.657], [-9.609, -9.577, 9.616], [-7.724, -5.461, 9.644], [-3.785, -0.029, 9.662], [-3.868, -10.871, 9.738], [-3.923, -6.686, 11.303], [-9.782, -8.167, 11.478], [-5.866, -8.084, 11.515], [-7.859, -6.828, 11.553], [-3.631, -1.435, 11.593], [-5.254, -3.302, 11.852], [-2.217, -3.396, 11.87], [-7.611, -0.454, 12.103], [-7.714, -2.906, 12.809], [-3.7, -4.983, 12.994], [-5.499, -1.204, 12.986], [-5.518, -9.754, 13.177], [-10.354, -9.496, 13.31], [-8.759, -5.462, 13.408], [-7.957, -9.964, 13.389], [-1.88, -1.38, 13.506], [-6.178, -4.76, 13.648], [-4.268, -7.53, 13.716], [-6.473, -2.047, 15.179], [-2.605, -4.168, 15.27], [-6.388, -6.411, 15.591], [-10.085, -8.392, 15.508], [-6.343, -10.616, 15.542], [-8.96, -10.739, 15.888], [-1.335, -2.019, 15.932], [-5.079, -4.184, 15.96], [-4.992, -8.476, 16.059], [-8.875, -6.235, 16.033], [-7.64, -4.048, 16.697], [-3.859, -1.991, 16.634], [-3.752, -10.744, 16.657], [-7.645, -8.538, 16.745], [-3.71, -6.281, 16.792], [-5.08, -8.531, 18.582], [-8.968, -6.36, 18.577], [-5.106, -4.153, 18.513], [-1.266, -1.972, 18.492], [-8.972, -10.708, 18.448], [-3.788, -10.705, 19.235], [-7.63, -8.539, 19.244], [-3.804, -6.312, 19.335], [-7.637, -4.17, 19.23], [-3.807, -1.983, 19.197], [-6.353, -6.347, 19.915], [-2.489, -4.127, 19.917], [-6.335, -1.989, 19.922], [-6.356, -10.73, 19.922], [-10.172, -8.551, 19.962], [-3.905, -10.743, 21.77], [-7.735, -8.585, 21.793], [-3.92, -6.424, 21.873], [-7.719, -4.213, 21.777], [-3.898, -2.079, 21.753]]}}], "notes_on_the_results": {"notes": ["the search could add or remove atoms at the chemical potentials given, as if from a reservoir, and the interface energy includes what that gained; had the two crystals been their only source, with pure elements left over, the same cells would give 1.15 J/m², or less if those elements reacted in turn"]}, "run_times": ["structure search with the learned potential PET-MAD, 3 runs (167 to 209 atoms): 468 to 701 s each on 16 vCPUs (AMD EPYC, Intel Xeon).", "r²SCAN relaxation in our DFT code, 3 runs (167 to 209 atoms): 148 to 467 s each on 16 vCPUs (AMD EPYC, Intel Xeon).", "r²SCAN single point in our DFT code (209 atoms): 1,256 s on 16 vCPUs (Intel Xeon).", "r²SCAN single point in our DFT code, 2 runs (167 to 170 atoms): 270 to 355 s each on 16 vCPUs (Intel Xeon)."]}